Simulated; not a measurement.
{"title": "A matched pair for the selective deposition of HfO₂: HfCp(NMe₂)₃, with NMe₃ as the inhibitor, on Ru(0001) and on HfO₂", "precursor": "HfCp(NMe₂)₃ [(cyclopentadienyl)tris(dimethylamido)hafnium]", "inhibitor": "NMe₃ [trimethylamine]", "co-reactant": "H₂O [water]", "series": ["Selective deposition: HfCp(NMe₂)₃ [(cyclopentadienyl)tris(dimethylamido)hafnium], after each inhibitor, on two surfaces. The first is bare Ru(0001), and the second is amorphous HfO₂ with 6.7 OH per nm²"], "method": "Plane-wave PAW DFT, on periodic slabs. Learned potentials quenched any glass and proposed the poses and paths, and r²SCAN+rVV10 refined the lowest, so it gives the structures, bond lengths and charges. The other functionals' energies are single points on those structures, with hybrids only where the slab has a gap. A lower pose or path may exist, and only a few sorts of first reaction were searched. On a layer those were up to three sorts at what is left of the surface, and one attack on the inhibitor.", "known_errors": "Such calculations failed our test of whether they predict a measured selectivity. A kinetic rule, which we fixed beforehand, turned their energies into a call of growth on one surface, on the other, or with no selectivity. It was right for 22 of 50 published cases (44%), where always saying “no selectivity” is right for 25. Of the 25 selective cases it got 6 and had 3 backwards, and it called 9 of the other 25 selective. Where all the functionals agreed it was right for 19 of 38. On 24 further cases it got 11, as does that same guess. This tests the slabs, the energies and that rule together, and says nothing of any one energy's accuracy. The simpler comparisons of rates that are given here weren't tested themselves, and neither they nor the methods' agreement should be read as a forecast of whether or where a film grows. Each surface is one small, ideal patch, which is taken to stay as it is. A rate is that of the most reactive site that was found, however scarce, so a face with few such sites can seem as reactive as one with many. Steps, grain boundaries, dirt, later reactions, the precursor's decomposition in the gas and the growth of nuclei are left out, so a ratio of first steps' rates isn't a film's selectivity. This method's transition states missed our check against measurements: r²SCAN+rVV10 put 18 of 19, mostly of small molecules on silicon and metals, lower against the gas than experiments do, and was off by 0.38 eV on average (76% of their mean size, or 3.7 decades in a rate at 250 °C), and rev-vdW-DF2 by 0.30 eV (59%). A second check judged r²SCAN+rVV10's mean errors by pass marks that we fixed beforehand. Its measurements are mostly of small molecules, and its desorptions mostly of weakly bound ones, near 200 K. The 55 free-energy barriers to desorption from metals were 22% off, mostly too high, which passes, but is no better than guessing one value for all (rev-vdW-DF2 was 30% off, mostly too low, and misses). Without Au and Ag r²SCAN+rVV10's error is 32%, which would miss. The 31 on bare oxides and graphite were 18% off, which passes (rev-vdW-DF2 was 29% off, and misses). The 20 prefactors of desorption were 1.5 decades off, mostly too high, which only just passes, but is no better than guessing one value for all. The 16 free-energy barriers to a first reaction on metals were 26% off, mostly too low, which misses (rev-vdW-DF2 was 26% off, mostly too low, and misses). The 14 free-energy barriers to a layer's decomposition on metals were 51% off, mostly too high, which misses, and is no better than guessing one value for all (rev-vdW-DF2 was 50% off, and misses). The worst was four times too high, in a perfect layer that left its fragments no free site, and 3 more layers gave no value. The 10 chances that a precursor reacts at a collision were 4.2 decades off, too high in 8, which misses, and is no better than guessing one value for all (rev-vdW-DF2 was 4.0 decades off, too high in 8, and misses). About half of those references are our estimates from the dose that saturates a face, whereas the calculation is for its best site. The 12 chances that H₂ or CH₄ reacts at a collision with a metal were 1.6 decades off, too high in 12, which passes (rev-vdW-DF2 was 1.0 decades off, too high in 10, and passes). The 43 full layers' densities were 27% off, which misses. On metals the outcome was right for 42 of 43 molecules that react on heating, and 18 of 27 that leave whole, which misses. Another 5 of its slowest cases hadn't ended. No rate was checked for a precursor of Mo, Ru or Hf, on a native oxide, or for any precursor on a layer.", "definitions": "Energies are electronic ones, in eV, with no zero-point term. A binding energy, a top and a reaction energy count from the surface and the molecule apart, and are negative where they lie lower. A reaction's top is its highest saddle, or what stands in for one, and its products may lie higher still. Its barrier is that top above the whole molecule's bound state, as it's given. No barrier was searched between that state and the gas or a path's start, so the desorption barrier is taken as the binding's size. A reaction's values are those of the site where its path was followed, and its product may lie lower at another. A table of the fastest reaction's rates takes each method's own fastest at each temperature. But on a layer each reaction's way in from the gas was followed too, and gives the top where it's the harder step. A layer's loss counts from the intact layer, with any co-reactant apart. It's that of one of the better-held molecules, so a weaker one may go sooner, and the last ones later. A method that has no value for it is given r²SCAN+rVV10's in the fates. Those and the uptakes are a freshly dosed layer's, before any co-reactant. A star marks what is bound to the surface, and ·H a molecule or ligand that has taken up a hydrogen.", "rates": {"about": "Rates are by transition-state theory, from each named method's energies on r²SCAN+rVV10's structures, with a value for each temperature. The spread is the range of the methods' logarithms. rev-vdW-DF2 and optB88-vdW are close kin, so their agreement shows little. Gases are ideal, with their translation, rigid rotation, symmetry number and spin. Calculated vibrations are r²SCAN+rVV10's harmonic ones, of the whole molecule and of the surface's light atoms that it engages. A small imaginary one counts as real, and any under 50 cm⁻¹ is raised to that. Estimated vibrations come from a rule of ours, which turns a gas's rigid motions into soft vibrations and is fitted to calculated ones, so their prefactors are only typical ones. On 919 calculated states, most of them outside that fit, it misses the free energy's thermal part by 12% on average (about 13-fold in a rate at 280 °C), and by far more with bulky ligands, so it's shifted to match a like calculated state where there is one. For a bulky precursor that is bonded or reacting on an insulator's layer, that shift instead comes from fits of ours to how tightly its structure is held, made on about 4,000 calculated states. With each face left out in turn, they miss those states' thermal part by 5% on average (about threefold in a rate at 250 °C). They're less sure in the most crowded states, and at a top that is no saddle. On a conductor's layer the same fits are used, and are less sure, since they were made on insulators. They're corrected there by half of their mean miss on the clean face, for that precursor or else for others. Every site is taken to cover 0.2 nm², to match the calculated one, to ignore its neighbours and to trap each molecule that strikes it while it's empty. Desorption follows from that by detailed balance. “At once” marks a constant over kT/h, about 10¹³ s⁻¹, where this theory fails and no spread is given. A reaction's rate is how fast an unreacted site is converted for good, if that were its only reaction. A product can fall back until its by-product leaves, or until a further step uses it up, which is assumed to take a second. Only the time that a site spends unreacted is counted, so a rate can exceed that step's. A layer's group that leaves as a molecule counts as lost only once it's in the gas. An H atom that splits off an arriving molecule on a metal is assumed not to return. The rate includes the wait for a molecule, so it can't exceed the collisions, and methods that all reach that limit may still differ on the barrier. Tunnelling, other conformers and a weakly bound molecule's free gliding are left out, so the spread isn't the whole error. These are single steps on an ideal face, and not rates of growth.", "celsius": [150, 250, 350], "pressures_Pa": {"precursor": 10, "inhibitor": 100, "co-reactant": 100}}, "surfaces": {"Ru(0001)": {"is": "bare Ru(0001)", "work_function_eV": {"r²SCAN+rVV10": 5.15}}, "HfO₂": {"is": "amorphous HfO₂ with 6.7 OH per nm²", "note": "This is one patch of 1.2 nm² of one glass, whose sites differ from each other and from other patches'.", "slab's_band_edges_from_the_vacuum_eV": {"r²SCAN+rVV10": {"highest_filled": -5.69, "lowest_empty": -1.4}, "HSE06-D3(BJ)": {"highest_filled": -6.39, "lowest_empty": -1.07}}}}, "precursor_on_the_clean_surfaces": {"HfO₂": {"cell": "1.19 nm², 105 atoms before the gas, 1×1 k-points and 540 eV", "doubts": ["Some of these results are doubtful; see the notes after them."], "whole_molecule": {"held_by": "1 bond between its Hf and the face's O, 1 bond between its N and the face's Hf and 1 hydrogen bond between its N and the face's H", "shortest_distances_Å": {"its Hf to the face's O": 2.12, "its N to the face's Hf": 2.43, "its N to the face's H": 1.7}, "its_most_stretched_bond": "Hf–N, by 14%", "bader_charge_of_the_bound_molecule_e": 0.07, "binding_energy_eV": {"r²SCAN+rVV10": -1.75, "rev-vdW-DF2": -1.42, "optB88-vdW": -1.76, "HSE06-D3(BJ)": -1.78, "ωB97M-V": -1.88, "spread": "0.46 eV (26%)"}, "vibrations": "calculated"}, "fastest_reaction_by_r²SCAN+rVV10_at_250_C": {"equation": "O–H* + HfCp(NMe₂)₃ → O–Hf(C₅H₅)(NMe₂)₂* + HNMe₂", "doubts": ["Some of these results are doubtful; see the notes after them."], "sort": "exchange of its NMe₂ with the face's O–H", "lengths_at_its_top_Å": {"O–H, parting": 1.12, "H–N, forming": 1.45, "Hf–O, forming": 2.11}, "reaction_energy_with_the_by_product_in_the_gas_eV": {"r²SCAN+rVV10": -1.68, "rev-vdW-DF2": -1.4, "optB88-vdW": -1.63, "HSE06-D3(BJ)": -1.87, "ωB97M-V": -1.83, "spread": "0.47 eV (28%)"}, "the_same_with_the_product_settled_to_a_lower_form_which_the_rates_do_not_use_eV": {"r²SCAN+rVV10": -1.89, "rev-vdW-DF2": -1.62, "optB88-vdW": -1.85, "HSE06-D3(BJ)": -2.09, "ωB97M-V": -2.02, "spread": "0.47 eV (25%)"}, "desorption_barrier_of_the_by_product_eV": {"r²SCAN+rVV10": 0.79, "rev-vdW-DF2": 0.63, "optB88-vdW": 0.79, "HSE06-D3(BJ)": 0.6, "ωB97M-V": 0.87, "spread": "0.27 eV (34%)"}, "vibrations": "calculated", "log10_prefactor_per_second_at_250_C": 12.5, "notes_on_the_results": {"doubts": ["Another proposed path, which might be lower, came to nothing in DFT."]}}, "other_reactions": [{"equation": "HfCp(NMe₂)₃ → Hf(C₅H₅)(NMe₂)₂* + NMe₂*", "doubts": ["Some of these results are doubtful; see the notes after them."], "notes_on_the_results": {"doubts": ["No barrier was found.", "At 250 °C its product mostly falls back.", "Its path starts from a shallow minimum 1.08 eV above the bound molecule in r²SCAN+rVV10, so a molecule that has settled needs at least that much.", "On its path the molecule comes near its periodic image, so the values include that contact.", "Its reaction energy is that of a lower form of the product, to which no way was calculated."]}}, {"equation": "O–H* + HfCp(NMe₂)₃ → O–Hf(NMe₂)₃* + CpH", "doubts": ["Some of these results are doubtful; see the notes after them."], "r²SCAN+rVV10": {"reaction_energy_with_the_by_product_in_the_gas_eV": -0.36, "the_same_with_the_product_settled_to_a_lower_form_which_the_rates_do_not_use_eV": -1.19}, "notes_on_the_results": {"doubts": ["On its path the molecule comes near its periodic image, so the values include that contact."]}}], "notes_on_the_results": {"doubts": ["The face has rearranged under the bound molecule, in that 1 of its Hf–O bonds parted. The binding includes that, and no barrier to it was searched for."]}}}, "inhibitor_on_the_clean_surfaces": {"Ru(0001)": {"cell": "1.01 nm², 64 atoms before the gas, 3×3 k-points and 510 eV", "whole_molecule": {"held_by": "1 bond between its N and the face's Ru", "shortest_distances_Å": {"its N to the face's Ru": 2.28}, "bader_charge_of_the_bound_molecule_e": 0.07, "binding_energy_eV": {"r²SCAN+rVV10": -1.54, "rev-vdW-DF2": -1.28, "optB88-vdW": -1.32, "spread": "0.26 eV (17%)"}, "vibrations": "calculated", "desorption": {"log10_prefactor_per_second_at_250_C": 17.0, "log10_rate_constant_per_second": {"r²SCAN+rVV10": [-0.3, 3.0, 5.3], "rev-vdW-DF2": [2.8, 5.5, 7.3], "optB88-vdW": [2.3, 5.1, 7.0], "spread": [3.1, 2.5, 2.0]}}}, "fastest_reaction_by_r²SCAN+rVV10_at_250_C": {"equation": "NMe₃ → C₃H₈N* + H*, by C–H scission", "doubts": ["Some of these results are doubtful; see the notes after them."], "sort": "scission of one of its C–H bonds", "lengths_at_its_top_Å": {"C–H, parting": 1.51}, "bader_charge_of_the_gas's_atoms_at_its_end_e": -0.5, "barrier_eV": {"r²SCAN+rVV10": 0.67, "rev-vdW-DF2": 0.64, "optB88-vdW": 0.76, "spread": "0.12 eV (18%)"}, "top_eV": {"r²SCAN+rVV10": -0.87, "rev-vdW-DF2": -0.64, "optB88-vdW": -0.57, "spread": "0.30 eV (34%)"}, "reaction_energy_eV": {"r²SCAN+rVV10": -1.97, "rev-vdW-DF2": -1.65, "optB88-vdW": -1.53, "spread": "0.44 eV (22%)"}, "vibrations": "calculated", "log10_prefactor_per_second_at_250_C": 12.8, "notes_on_the_results": {"doubts": ["By r²SCAN+rVV10 at 250 °C its H could return within a second, so its rate holds only if that H is carried off.", "Its reaction energy is that of a lower form of the product, to which no way was calculated."]}}, "log10_rate_of_the_fastest_reaction_per_site_per_second": {"r²SCAN+rVV10": [5.5, 5.5, 5.4], "rev-vdW-DF2": [5.5, 5.5, 5.4], "optB88-vdW": [5.1, 5.4, 5.4], "spread": [0.4, 0.1, 0.0]}}, "HfO₂": {"cell": "1.19 nm², 105 atoms before the gas, 1×1 k-points and 540 eV", "whole_molecule": {"held_by": "1 bond between its N and the face's Hf", "shortest_distances_Å": {"its N to the face's Hf": 2.56}, "bader_charge_of_the_bound_molecule_e": 0.04, "binding_energy_eV": {"r²SCAN+rVV10": -1.22, "rev-vdW-DF2": -0.99, "optB88-vdW": -1.19, "HSE06-D3(BJ)": -1.22, "ωB97M-V": -1.31, "spread": "0.32 eV (26%)"}, "vibrations": "calculated", "desorption": {"log10_prefactor_per_second_at_250_C": 17.2, "log10_rate_constant_per_second": {"r²SCAN+rVV10": [4.4, 6.9, 8.5], "rev-vdW-DF2": [7.0, 9.0, 10.3], "optB88-vdW": [4.7, 7.1, 8.7], "HSE06-D3(BJ)": [4.3, 6.8, 8.5], "ωB97M-V": [3.3, 6.0, 7.8], "spread": [3.7, 3.0, 2.5]}}}, "reactions": "None was found, of the sorts that are searched."}}, "inhibitor_layers": {"Ru(0001)": {"form": "a layer of C₃H₈N from NMe₃, held by C–Ru and N–Ru bonds (NMe₃ → C₃H₈N* + ½ H₂)", "molecules_in_the_cell": 5, "molecules_per_nm2": 3.2, "height_Å": 4.0, "bonds_to_the_face": {"C–Ru": {"for_each_molecule": 2.0, "mean_Å": 2.27}, "N–Ru": {"for_each_molecule": 1.0, "mean_Å": 2.25}}, "share_of_the_face_hidden_from_above": 0.82, "widest_opening_from_above_Å": 2.3, "widest_opening_with_one_missing_Å": 3.9, "energy_of_adding_the_first_eV": {"r²SCAN+rVV10": -1.31, "rev-vdW-DF2": -1.11, "optB88-vdW": -1.06, "spread": "0.25 eV (19%)"}, "loss_by_H₂O": {"equation": "C₃H₈N* + H₂O → NMe₃ + OH*", "doubts": ["Some of these results are doubtful; see the notes after them."], "top_eV": {"r²SCAN+rVV10": 0.41, "rev-vdW-DF2": 0.49, "optB88-vdW": 0.41, "spread": "0.08 eV (20%)"}, "reaction_energy_with_the_by_product_in_the_gas_eV": {"r²SCAN+rVV10": 0.58, "rev-vdW-DF2": 0.45, "optB88-vdW": 0.36, "spread": "0.22 eV (38%)"}, "the_same_with_the_product_settled_to_a_lower_form_which_the_rates_do_not_use_eV": {"r²SCAN+rVV10": 0.26, "rev-vdW-DF2": 0.16, "optB88-vdW": 0.1, "spread": "0.16 eV (62%)"}, "vibrations": "calculated", "log10_rate_per_molecule_per_second": {"r²SCAN+rVV10": [-2.2, -1.3, -0.7], "rev-vdW-DF2": [-3.1, -2.1, -1.3], "optB88-vdW": [-2.2, -1.3, -0.7], "spread": [0.9, 0.8, 0.6]}, "notes_on_the_results": {"doubts": ["This is of H₂O's binding. The face has rearranged under the bound molecule, in that 1 of its Ru–C and 1 of its Ru–H bonds parted. The binding includes that, and no barrier to it was searched for.", "The layer is crowded, in that its weakest molecule gains 0.8 eV less than a lone one in r²SCAN+rVV10. Any one molecule's loss can relieve that, so a fast loss may only thin the layer."]}}}, "HfO₂": {"form": "a layer of whole NMe₃ molecules (NMe₃ → NMe₃*)", "doubts": ["Some of these results are doubtful; see the notes after them."], "molecules_in_the_cell": 2, "molecules_per_nm2": 1.7, "height_Å": 1.9, "bonds_to_the_face": {"N–Hf": {"for_each_molecule": 1.0, "mean_Å": 2.58}}, "share_of_the_face_hidden_from_above": 0.46, "widest_opening_from_above_Å": 5.9, "widest_opening_with_one_missing_Å": 9.1, "face's_protons_left_in_the_cell": {"O–H": 8}, "energy_of_adding_the_first_eV": {"r²SCAN+rVV10": -1.22, "rev-vdW-DF2": -1.0, "optB88-vdW": -1.2, "HSE06-D3(BJ)": -1.22, "ωB97M-V": -1.31, "spread": "0.31 eV (25%)"}, "notes_on_the_results": {"doubts": ["By r²SCAN+rVV10 this form wouldn't be taken up in 100 s at 100 Pa and then stay for a second, between 100 and 300 °C, so the layer may not form.", "The layer that we call full hides 46% of the face, not counting the face's own groups, and has an opening 5.9 Å wide. One more molecule can be added, and only our criterion on its energy stops the layer there."]}}}, "precursor_on_a_full_layer": {"Ru(0001)": {"cell": "1.57 nm², with 160 atoms in the slab and its layer, 2×2 k-points and a cutoff of 510 eV", "whole_molecule": {"held_by": "no bond or hydrogen bond, going by distances", "shortest_distances_Å": {"its H to an inhibitor's H": 2.09}, "height_of_its_Hf_above_the_undisturbed_layer's_highest_heavy_atom_Å": 3.4, "bader_charge_of_the_bound_molecule_e": -0.02, "binding_energy_eV": {"r²SCAN+rVV10": -0.88, "rev-vdW-DF2": -0.71, "optB88-vdW": -0.99, "spread": "0.28 eV (32%)"}, "vibrations": "estimated", "desorption": {"log10_prefactor_per_second_at_250_C": 19.1, "log10_rate_constant_per_second": {"r²SCAN+rVV10": [10.0, 11.8, 12.9], "rev-vdW-DF2": [12.0, "at once", "at once"], "optB88-vdW": [8.7, 10.7, 12.0], "spread": [3.3, null, null]}}}, "fastest_reaction_by_r²SCAN+rVV10_at_250_C": {"equation": "HfCp(NMe₂)₃ → C₁₁H₂₂HfN₃* + H*, by C–H scission", "doubts": ["Some of these results are doubtful; see the notes after them."], "sort": "scission of one of its C–H bonds", "lengths_at_its_top_Å": {"C–H, parting": 1.63}, "barrier_eV": {"r²SCAN+rVV10": 1.46, "rev-vdW-DF2": 1.54, "optB88-vdW": 1.5, "spread": "0.08 eV (5%)"}, "top_eV": {"r²SCAN+rVV10": 0.58, "rev-vdW-DF2": 0.83, "optB88-vdW": 0.51, "spread": "0.32 eV (55%)"}, "reaction_energy_eV": {"r²SCAN+rVV10": 0.1, "rev-vdW-DF2": 0.38, "optB88-vdW": 0.03, "spread": "0.35 eV (350%)"}, "vibrations": "estimated", "log10_prefactor_per_second_at_250_C": 11.6, "notes_on_the_results": {"doubts": ["By r²SCAN+rVV10 at 250 °C its H could return within a second, so its rate holds only if that H is carried off.", "Its saddle wasn't followed down to the reactants and the products.", "The search moved inhibitors by up to 2.2 Å across the face, and the energies include that. No barrier to those moves was calculated, so the layer may block more than this shows."]}}, "log10_rate_of_the_fastest_reaction_per_site_per_second": {"r²SCAN+rVV10": [-9.2, -8.1, -7.4], "rev-vdW-DF2": [-12.2, -10.6, -9.4], "optB88-vdW": [-8.4, -7.5, -6.9], "spread": [3.8, 3.1, 2.5]}, "other_reactions": [{"doubts": ["Its top is a structure with a sum of its reacting bonds' lengths held where, in DFT's own scan along that, the force on its spring changed sign.", "Some of these results are doubtful; see the notes after them."], "r²SCAN+rVV10": {"top_eV": 1.87, "reaction_energy_eV": 0.79}, "notes_on_the_results": {"doubts": ["Its top is a constrained structure, and no saddle.", "At 250 °C its product mostly falls back.", "Its product is a neutral HfC₉H₁₈N₂ with no bond to the face or the layer, which could desorb. That wasn't calculated, so its rate isn't that of anything's staying, and leaves out any escape before that product falls back.", "The search moved inhibitors by up to 4.0 Å across the face, and the energies include that. No barrier to those moves was calculated, so the layer may block more than this shows.", "Other bonds changed too, or an inhibitor was pushed up, and the energies include that."]}}, {"equation": "[C₃H₈N]* + HfCp(NMe₂)₃ → NMe₂* + [C₃H₈N]Hf(C₅H₅)(NMe₂)₂*, where the inhibitor's group is in square brackets", "doubts": ["Some of these results are doubtful; see the notes after them."], "r²SCAN+rVV10": {"top_eV": 1.58, "reaction_energy_eV": 0.61}, "notes_on_the_results": {"doubts": ["At 250 °C its product mostly falls back.", "Its saddle wasn't followed down to the reactants and the products."]}}]}, "HfO₂": "It wasn't calculated, since this layer isn't shown to stay at any of these temperatures, by any of the methods."}, "precursor_on_a_layer_with_one_molecule_missing": {"Ru(0001)": {"cell": "1.57 nm², with 148 atoms in the slab and its layer, 2×2 k-points and a cutoff of 510 eV", "whole_molecule": {"held_by": "no bond or hydrogen bond, going by distances", "shortest_distances_Å": {"its H to the face's Ru": 2.25}, "height_of_its_Hf_above_the_undisturbed_layer's_highest_heavy_atom_Å": 2.7, "bader_charge_of_the_bound_molecule_e": -0.04, "binding_energy_eV": {"r²SCAN+rVV10": -1.07, "rev-vdW-DF2": -0.88, "optB88-vdW": -1.19, "spread": "0.31 eV (29%)"}, "vibrations": "estimated", "desorption": {"log10_prefactor_per_second_at_250_C": 19.1, "log10_rate_constant_per_second": {"r²SCAN+rVV10": [7.6, 9.9, 11.3], "rev-vdW-DF2": [10.0, 11.7, 12.9], "optB88-vdW": [6.3, 8.7, 10.4], "spread": [3.7, 3.0, 2.5]}}}, "fastest_reaction_by_r²SCAN+rVV10_at_250_C": {"equation": "HfCp(NMe₂)₃ → C₁₁H₂₂HfN₃* + H*, by C–H scission", "doubts": ["Some of these results are doubtful; see the notes after them."], "sort": "scission of one of its C–H bonds", "lengths_at_its_top_Å": {"C–H, parting": 1.57}, "barrier_eV": {"r²SCAN+rVV10": 0.53, "rev-vdW-DF2": 0.58, "optB88-vdW": 0.67, "spread": "0.14 eV (26%)"}, "top_eV": {"r²SCAN+rVV10": -0.55, "rev-vdW-DF2": -0.3, "optB88-vdW": -0.52, "spread": "0.25 eV (45%)"}, "vibrations": "estimated", "log10_prefactor_per_second_at_250_C": 12.6, "notes_on_the_results": {"doubts": ["By r²SCAN+rVV10 at 250 °C its H could return within a second, so its rate holds only if that H is carried off."]}}, "log10_rate_of_the_fastest_reaction_per_site_per_second": {"r²SCAN+rVV10": [4.1, 3.4, 2.6], "rev-vdW-DF2": [2.1, 1.2, 0.6], "optB88-vdW": [4.0, 3.2, 2.3], "spread": [2.0, 2.2, 2.0]}, "other_reactions": [{"equation": "HfCp(NMe₂)₃ → Hf(C₅H₅)(NMe₂)₂* + NMe₂*", "doubts": ["Some of these results are doubtful; see the notes after them."], "r²SCAN+rVV10": {"top_eV": 0.7}, "notes_on_the_results": {"doubts": ["At 250 °C its product mostly falls back.", "Its saddle wasn't followed down to the reactants and the products.", "The search moved inhibitors by up to 2.4 Å across the face, and the energies include that. No barrier to those moves was calculated, so the layer may block more than this shows."]}}, {"equation": "[C₃H₈N]* + HfCp(NMe₂)₃ → NMe₂* + [C₃H₈N]Hf(C₅H₅)(NMe₂)₂*, where the inhibitor's group is in square brackets", "doubts": ["Some of these results are doubtful; see the notes after them."], "r²SCAN+rVV10": {"top_eV": 0.83}, "notes_on_the_results": {"doubts": ["At 250 °C its product mostly falls back.", "Its saddle wasn't followed down to the reactants and the products.", "Its product is a neutral HfC₁₂H₂₅N₃ with no bond to the face or the layer, which could desorb. That wasn't calculated, so its rate isn't that of anything's staying, and leaves out any escape before that product falls back."]}}]}, "HfO₂": "It wasn't calculated, since this layer isn't shown to stay at any of these temperatures, by any of the methods."}, "comparison": {"about": "These are calculated steps on ideal slabs, and no forecast of whether or where a film grows, even where the methods agree. A rule that we built on such steps called 22 of 50 published cases of selective deposition rightly (44%), where always saying “no selectivity” gets 25. What follows comes from the same states as the rates above. The precursor's uptake is how often an empty site gains it for at least a second. Where the bound molecule stays that long, every collision is assumed to count, less any that a calculated saddle before that state turns back. Otherwise it's the collisions times the chance of its likeliest reaction that leaves its central atom there. It has a range where a product can fall back or carry that atom off, or where the whole molecule, if it ignored its neighbours, would fill most sites but leaves within a second, as the further step that uses that state up takes a second or no time. Where r²SCAN+rVV10 has a by-product leave within that second, its calculated exit is the further step, and gives no range. By our own criterion the inhibitor stays where a lone molecule takes the layer's form within 100 s at 100 Pa, and then can't return to the gas within a second. A form that loses an H to a metal, or an acidic one to a bare metallic nitride's N or a metal's adsorbed O (whose hop to the metal is assumed), stays instead unless it's over 0.2 eV uphill in free energy, with that H adsorbed or gone as H₂ at 0.1 Pa, and always where we lack the H's energy. The layer is then taken to be complete, unless heat removes one of its molecules, or takes one over the top of a scission on a metal (other than a β hydrogen's), within a second, which may only thin it, and the precursor then has no rate. Nor has it where a form that wouldn't last crosses such a top, or loses one of two fragments other than H, sooner than it returns to the gas. Otherwise, where no form stays the surface is taken to be clean, though a few molecules may still break there, and where only another form does, whose layer wasn't calculated, the precursor has no rate. A layer is full by our own cut-off on what a further molecule gains, and a missing molecule's site is as it was before the inhibitor came. Further bonds, cross-links and reactions of a molecule's leftover ligands are left out, and only a few sorts of loss were searched. A form that has given off a by-product is assumed not to return, though on a hydroxylated oxide it might, by taking a neighbouring OH's proton.", "the_inhibitor's_fate": {"Ru(0001)": {"note": "These leave out its decomposition, which has no calculated rate.", "r²SCAN+rVV10": ["stays unless it decomposes", "stays unless it decomposes", "stays but may not fill its layer"], "rev-vdW-DF2": ["stays but may not fill its layer", "stays but may not fill its layer", "stays but may not fill its layer"], "optB88-vdW": ["stays but may not fill its layer", "stays but may not fill its layer", "stays but may not fill its layer"]}, "HfO₂": {"r²SCAN+rVV10": ["doesn't stay", "doesn't stay", "doesn't stay"], "rev-vdW-DF2": ["doesn't stay", "doesn't stay", "doesn't stay"], "optB88-vdW": ["doesn't stay", "doesn't stay", "doesn't stay"], "HSE06-D3(BJ)": ["doesn't stay", "doesn't stay", "doesn't stay"], "ωB97M-V": ["doesn't stay", "doesn't stay", "doesn't stay"]}}, "log10_of_the_precursor's_uptake_on_Ru(0001)_over_that_on_HfO₂": {"without the inhibitor": {"r²SCAN+rVV10": [0.0, 0.0, 0.0], "rev-vdW-DF2": [0.0, 0.0, 0.3], "optB88-vdW": [0.0, 0.0, 0.0], "spread": [0.0, 0.0, 0.3]}}, "at_250_C": {"the inhibitor": "By r²SCAN+rVV10, on Ru(0001) the inhibitor stays unless it decomposes, and on HfO₂ it doesn't stay. On Ru(0001) H₂O removes a better-held molecule of the layer in about 10^1 s (C₃H₈N* + H₂O → NMe₃ + OH*, +0.6 eV), which may only thin it, as it's crowded. What that leaves can differ from the calculated gap. On Ru(0001) no rate is given for the layer's loss by heat.", "without the inhibitor": "By r²SCAN+rVV10, on Ru(0001) the precursor binds by 3.5 eV and stays, and is assumed to be taken up at every collision, which is an upper limit, as any barrier on its way in is left out. On HfO₂ the precursor is taken up by reacting (O–H* + HfCp(NMe₂)₃ → O–Hf(C₅H₅)(NMe₂)₂* + HNMe₂), at about 10^4 s⁻¹. Its calculated uptake is within tenfold on the two by all 3 methods. It's over 1 s⁻¹ on both by all 3 methods."}}, "run_times": {"about": "Measured hours of all the calculations that this pair draws on, most of which other records share. A card is a GPU.", "programs": ["dft", "dft", "PET-MAD-S 1.6.0", "simple-dftd3 1.7"], "r²SCAN+rVV10": {"core_hours": 1497.95, "card_hours": 0.13}, "rev-vdW-DF2": {"core_hours": 199.72}, "optB88-vdW": {"core_hours": 196.55}, "HSE06-D3(BJ)": {"core_hours": 3.07, "card_hours": 0.14}, "ωB97M-V": {"core_hours": 9.53, "card_hours": 0.3}, "searches, and other runs": {"core_hours": 528.46, "card_hours": 0.29}}}